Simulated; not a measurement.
{"formula": "ZnInAlTe3Se", "space_group": "P1", "property": "surface energy and band edges", "of": {"face": "(1 0 1)", "terminations": ["Se, with Zn at 0.77 Å beneath it as cut", "Te, with Al at 0.71 Å beneath it as cut"]}, "method": {"name": "r²SCAN+rVV10 on a slab", "program": "dft"}, "notes": ["The cut breaks 2.5 Al–Se (2.42 Å) and 2.5 Zn–Te (2.65 Å) bonds per nm², for the two new faces together.", "The slab's two sides differ, so its energy and stress are their means, and any pair of numbers is in the order of the terminations.", "The slab is bare and stoichiometric. A learned potential (PET-OMat) chose its cut.", "The values leave out spin–orbit coupling.", "The remaining notes are on the crystal's structure and ground state.", "The gap in r²SCAN+rVV10 is typically 20 to 30% too narrow, by our tests.", "With spin–orbit coupling a gap in r²SCAN+rVV10 is usually too narrow, so it needn't be nearer the real one than the gap without."], "caution": "Some of these results are doubtful; see the notes after them.", "structure": {"cell": {"a": 5.923, "b": 5.919, "c": 7.312, "alpha": 66.11, "beta": 66.42, "gamma": 89.5}, "sites": [["Zn", "1a", 0, 0, 0], ["In", "1a", 0.7546, 0.2362, 0.4863], ["Al", "1a", 0.5191, 0.4771, 0.0029], ["Te", "1a", 0.1608, 0.6351, 0.2533], ["Te", "1a", 0.3626, 0.401, 0.7401], ["Te", "1a", 0.9152, 0.8378, 0.7411], ["Se", "1a", 0.6182, 0.1055, 0.2369]], "relaxed_in": "r²SCAN+rVV10", "starting_structure": "a calculated one from the Open Quantum Materials Database", "slab": {"atoms": 28, "thickness_A": 21.2, "surface_cell": {"a": 5.92, "b": 7.34, "gamma": 66.6}}}, "values": {"mean_surface_energy_J_per_m2": null, "ionisation_energy_eV": null, "electron_affinity_eV": null}, "ground_state": {"method": "r²SCAN+rVV10", "program": "dft", "energy_above_hull_meV_per_atom": 32, "magnetic_order": "none"}, "notes_on_the_results": {"notes": ["As cut, the slab has an electric field inside, from a polar cut or from charge that passes between its sides, and it wasn't relaxed. Another termination of this face needn't have one. Such a field tilts a slab's levels, and makes its energy depend on its thickness. So its figures are unreliable, and none is given as a value."], "on_the_method": {"known_error": "None applies, since it gives no value."}}, "run_times": {"this_property": ["The learned potential PET-OMat, first guess at the structure, which DFT may not use (7 atoms): 11 s on 4 vCPUs (AMD EPYC).", "The learned potential PET-OMat, screening and relaxations of candidate slabs, 5 runs (at most 128 atoms): from 48 s (1 face) to 2.8 min (13 faces) on 16 vCPUs, summing to 6.4 min.", "r²SCAN+rVV10 single point, 30 runs: from 8 s (14 atoms, 90 k-points) to 9.7 min (56 atoms, 50 k-points, cell with vacuum) on 16 vCPUs, summing to 58 min.", "r²SCAN+rVV10 single point, 6 runs: from 27 s to 66 s (both of those: 7 atoms, 60 k-points) on 4 vCPUs (Intel Xeon), summing to 4.3 min.", "r²SCAN+rVV10 relaxation in a fixed cell, 2 runs (cell with vacuum): 78 s (42 atoms, 6 k-points, 5 steps) and 2.8 min (56 atoms, 8 k-points, 6 steps) on 16 vCPUs (Intel Xeon).", "r²SCAN+rVV10 single point with band energies (56 atoms, 15 k-points, bands at 22 k-points, cell with vacuum): 1.7 min on 16 vCPUs (AMD EPYC).", "r²SCAN+rVV10 single point with band energies, 2 runs (7 atoms, bands at 1 k-point): 22 s (36 k-points) and 26 s (48 k-points) on 4 vCPUs (Intel Xeon).", "HSE06 single point with band energies (7 atoms, 48 k-points, bands at 3 k-points): 27 s on 16 vCPUs (AMD EPYC).", "HSE06 single point (42 atoms, 6 k-points, cell with vacuum): 2.9 min on 16 vCPUs (Intel Xeon).", "Together these used 20 vCPU-hours.", "These runs were for 10 cuts of its faces together."]}}